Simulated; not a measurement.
{"formula": "CuMg(SeO3)2", "space_group": "C2/m", "property": "magnetic ordering temperature, exchange couplings and magnons", "method": {"name": "r²SCAN+U (U = 3 eV on Cu) fit to collinear orders' energies, with a classical Monte Carlo", "program": "The DFT code and UppASD 6.0.2", "known_error": "Our tests had too few crystals with such spins to give its error."}, "notes": ["The couplings are from the energies of collinear orders, with the relaxed crystal held. 20 runs were made, in cells of up to 40 atoms. The k-meshes have 24 to 45 points.", "Without a U, this fit gave KCuF₃ five times its measured temperature, so with spins on Cu its temperatures may be far too high.", "The Curie–Weiss temperature is much rougher than an ordering temperature, and can have the wrong sign where couplings compete.", "A coupling's neighbours are the number of such pairs that an atom of its first site has, on average.", "With the same couplings, quantum spins S would have mean-field and Curie–Weiss temperatures (S + 1)/S times as large as these classical ones.", "With a U the couplings and magnons may still be too strong. Classical spins order too low, which can hide that in the temperature.", "The remaining notes are on the crystal's structure and ground state.", "In our tests on ten oxides and oxychlorides of divalent Cu, the gap in r²SCAN with a U missed measured ones by 0.4 eV on average, and was from 1.0 too narrow to 0.4 too wide.", "r²SCAN+U can choose the wrong magnetic order, or give one to a crystal that really has none."], "caution": "Some of these results are doubtful; see the notes after them.", "values": {"neel_temperature_K": 10, "mean_field_temperature_K": 53, "curie_weiss_temperature_K": -53, "model_keeps_the_order": true, "magnon_bandwidth_meV": 27, "fastest_magnon_speed_km_per_s": 21, "mean_spins_with_what_they_induce_μB": {"Cu": 1.0}, "chief_couplings": [{"pair": "Cu–Cu", "distance_Å": 4.91, "neighbours": 4, "spins": "half opposed", "J_meV": -0.07}, {"pair": "Cu–Cu", "distance_Å": 5.29, "neighbours": 2, "spins": "opposed", "J_meV": -6.47}, {"pair": "Cu–Cu", "distance_Å": 6.22, "neighbours": 2, "spins": "opposed", "J_meV": -0.32}, {"pair": "Cu–Cu", "distance_Å": 7.72, "neighbours": 4, "spins": "half opposed", "J_meV": 0.01}, {"pair": "Cu–Cu", "distance_Å": 8.16, "neighbours": 4, "spins": "parallel", "J_meV": 0.0}]}, "structure": {"cell": {"a": 8.267, "b": 5.293, "c": 6.215, "beta": 93.52}, "sites": [["Cu", "2a", 0, 0, 0], ["Mg", "2c", 0, 0, 0.5], ["Se", "4i", 0.3449, 0, 0.7924], ["O", "4i", 0.2446, 0, 0.5573], ["O", "8j", 0.0215, 0.2484, 0.2314]], "relaxed_in": "r²SCAN+U (U = 3 eV on Cu)", "starting_structure": "a calculated one from the Open Quantum Materials Database"}, "ground_state": {"method": "r²SCAN+U", "program": "dft", "energy_above_hull_meV_per_atom": 41, "magnetic_order": "antiferromagnetic"}, "notes_on_the_results": {"notes": ["They are fitted to E = −Σ J e·e over pairs of unit vectors, so a positive J favours parallel spins. There are 7 couplings, out to 8.3 Å, which take in those of longer bonds. Of the couplings, 2 are too small to tell from none, and taken as none. The fit misses the energies by 0.00 meV per spin, where those energies span 14 meV per spin.", "All of one atom's couplings add up to: Cu +13.6 meV. In such a sum each counts as positive where it favours this order. In the model, parallel spins lie 14 meV per spin above this order, with the structure held.", "In the model this order is stable against every small turn, so no spiral, canting or other order lies lower.", "In one direction its order has next to no stiffness, since its layers or chains are hardly coupled or since couplings cancel, and a lone layer or chain of such spins never quite orders. So the Monte Carlo's figure is only an estimate: the temperature at which the order spreads across the finite sample that was simulated, or across one of its layers. Whether and where the real crystal orders would depend on its anisotropy and on quantum fluctuations, which are left out.", "The magnons are from linear spin-wave theory without anisotropy. The long waves' speed in the slowest direction couldn't be settled."]}, "run_times": {"this_property": ["r²SCAN+U single point, 14 runs (spin-polarised): from 8 s (20 atoms, 36 k-points) to 22 s (40 atoms, 25 k-points) on 16 vCPUs (AMD EPYC), summing to 3.6 min.", "r²SCAN+U single point, 6 runs (20 atoms, 36 k-points, spin-polarised): 17 to 22 s each on 4 vCPUs (AMD EPYC), summing to 1.9 min.", "UppASD, classical Heisenberg Monte Carlo temperature scan with the model's ground state and spin waves (2 spins and 16 couplings per cell, supercells of some thousands of spins): 28 s on 16 vCPUs (AMD EPYC).", "Together these used 74 vCPU-minutes."]}}